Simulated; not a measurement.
{"film": "amorphous In–Ga–Zn oxide (In:Ga:Zn = 1:4:1)", "defect": "one N in place of an O", "series": "N atoms in place of O in amorphous In–Ga–Zn oxide (In:Ga:Zn = 1:4:1), from site to site", "method": "Plane-wave PAW DFT in our DFT code, at the one k-point (¼, ¼, ¼) and at the film's own fixed lattice. r²SCAN found the structures, with the middle of a smooth cutoff at 330 eV in the searches and then at 540 eV. HSE06, DD-PBE0 and HISS are single points at those structures, at 510 eV. DD-PBE0 has 1/ε∞ = 0.294 of exact exchange, by the film's calculated ε∞, and HISS is a double range-separated hybrid. An even number of electrons was relaxed without spin, and then tested for a lower magnetic state in r²SCAN, but not in the hybrids. \"HSE06, relaxed\" is no single point, but has each structure converged again in HSE06. At each charge DFT relaxed starting structures about the site. Where a first round of those gave a form of the wanted sort, with an even number of electrons, a learned potential proposed more. The lowest form of that sort was taken, which needn't be the lowest in the cell. Where hops were searched, it then settled, step by step, into any lower minimum that it reaches with its charge kept, either over less than 0.2 eV or, if that minimum is no hop away, by a way no higher than its lowest hop. The film wasn't annealed about it. At −1 it's the ion N³⁻ at the chosen O's site, or within 2.5 Å of it. At 0 that N has one hole, and at +1 it's bonded to a neighbouring O, wherever the two then lie. A lone N with two holes, or one that is bonded to several O, wasn't searched. A single hole counts as trapped if two atoms have at least 0.45 of its spin in r²SCAN, by Hirshfeld's moments. r²SCAN tends to spread a hole, and to distort the film too little about it. It may find none where a hybrid would, and the hybrids' single points may bind one too weakly. That, or a missed form, would make the correlation energy U too low. A formation energy has the Fermi level at the same method's conduction edge, counts N from ½N₂ and O from ½O₂ at rest, and has Kumagai and Oba's correction for a charge's images. A level (q/q′) is the Fermi level at which those charges' lowest forms tie. Unless they say otherwise, levels are counted from the same method's conduction edge in the perfect cell, with its atoms at rest, so a positive one is in the band. The valence edge is that cell's highest filled level, and a level under it means that the holes would rather be in the band. Two charges' forms may lie at different places, and what is calculated from both then includes the energy of that move. The edges are from a 2×2×2 mesh through Γ. Electrons that spread over more than a quarter of the atoms are the band's, and give no value. Atoms' charges and spins, lengths and harmonic wavenumbers are r²SCAN's, the last with all but the defect's own atoms held. A free energy adds the ideal gases, those atoms' modes and an O₂'s spin states, less the chosen O's three modes for each O of the film that those atoms include or replace, and no other change in the film's vibrations or edges. To see whether the glass itself had relaxed, each of r²SCAN's forms was undone and relaxed, which can miss a gain. A form one hop away wasn't, and may include one. It's the end of a hop that was recorded, and others may end lower. In, Ga and Zn count as bonded to O, F or N within 2.65, 2.35 and 2.5 Å, and to Cl within 0.35 more. Two anions are bonded within 2.1 Å, or 2.3 with Cl. A metal's count of O leaves out an added O₂. Its bond to O is broken or made if it passes that length by 0.15 Å on both sides. Coordinates are in Å from the middle of the defect's anions, or from the O that has most of a lone hole, as are a form's distances to the chosen site and to other forms. The film's change leaves out any atom that is added or taken out, with its bonds.", "film's_making": "The film is modelled by 8 cubic, periodic and stoichiometric cells of 174 atoms, with no surface and no hydrogen of their own. A learned potential cooled each from a melt, at 10 K/ps from 1,900 to 700 K, at no pressure. r²SCAN relaxed the cells to zero pressure, though a cube keeps a shear stress of about 1 GPa, and aged them: it put a vacancy (neutral, and +2) or a proton at each O, or a hydride beside each metal atom, relaxed, undid that and relaxed again, and kept any form that was over 0.04 eV lower with no O–O or metal–metal bond. A wider search can still find lower ones. A sputtered or ALD film isn't made so, and its structure may differ.", "known_errors": "At 30 sites of ten such defects in three compositions, r²SCAN's search was repeated with up to twice the starts and other random shakes. Of their 55 forms, 51 kept their energy within 0.05 eV. The other four differed by 0.3 to 0.5 eV (20 to 35% of r²SCAN's mean gap), two each way, so a search can miss a lower form. In cells four times as large, relaxed again in r²SCAN at the lower cutoff and with no new search, 55 formation energies moved by 0.13 eV, and 39 levels by 0.12 (root mean squares; both about 9% of that gap). Those of charged added O, of two holes and of two trapped electrons moved by up to 0.5. At the same structures, 16 r²SCAN levels differed in VASP by 0.04 eV, and 47 formation energies by 0.08 (root mean squares; 3 and 6% of that gap). From each method's conduction edge, 27 two-electron levels of added O, and of N, F or Cl in an O's place, lay on average 0.60 eV higher in r²SCAN than in the RPA with G₀W₀'s edge, and 0.42 higher in HSE06 (20 and 14% of G₀W₀'s gap). DD-PBE0's and HISS's differed from the RPA's by 2 and 4% of it (root mean squares).", "lab_check": "No energy or level of this defect in an amorphous film was compared with a measurement, so those and their trends with composition are unchecked. In crystals, the enthalpies of making Zn₃N₂, GaN and InN from their metals' oxides and N₂, with O₂ given off, were compared with measured ones, at 298 K and with r²SCAN's harmonic modes. HSE06's were 8% too low (0.39 eV for each N; a root mean square), which misses our bar of 0.2 eV, DD-PBE0's 8%, r²SCAN's 6% and HISS's 3%. HSE06's changes between metals were off by 22% of the measured changes, within our bar of 50%. In crystalline ZnO, the (0/−1) level's depth under the conduction edge was compared with a measured optical threshold. HSE06's was 45% too shallow (0.95 eV), which misses our bar of 0.3 eV, r²SCAN's 72%, DD-PBE0's 30% and HISS's 27%, though a threshold can overstate a level's depth. There HSE06 puts most of the neutral form's hole on N, as is observed. The level's change between oxides is unchecked. HSE06's gap of amorphous InGaZnO₄ is 21% under measured ones, and DD-PBE0's and HISS's are 8 to 9% over.", "cell": {"atoms": "In12 Ga48 Zn12 O102", "side_Å": 12.95, "film's_density_g/cm³": 5.53}, "site": "cell 3, site 129 (InGa3), an O that was chosen at random, apart from its cell's others", "that_O_in_the_perfect_film": {"its_metals_(and_how_many_O_each_has)": "Ga at 1.82 Å (4 O), Ga at 2.03 Å (6 O), Ga at 2.18 Å (5 O), In at 2.34 Å (6 O)", "Bader_charge_e": -1.32, "electron's_potential_energy_over_the_mean_at_O_eV": -0.21, "atoms_within_3.5_Å_of_it_xyz": "O 0.00 0.00 0.00; Ga 0.95 -0.09 1.55; Ga -1.12 -1.48 -0.82; Ga -1.67 1.39 -0.11; In 1.26 0.21 -1.97; O -2.21 0.12 -1.34; O 1.99 1.77 -0.73; O -1.94 -1.81 0.84; O -0.27 -1.13 -2.56; O -0.67 2.65 -1.04; O -2.05 1.35 1.72; O 2.45 -1.39 -1.05; O 0.15 -3.05 -0.44; O 0.15 -1.15 2.90; O 2.80 0.09 1.50; O 0.91 1.37 2.72; Ga 0.86 3.10 -0.10"}, "cell's_gap_eV": {"r²SCAN": 1.98, "HSE06": 3.14, "DD-PBE0": 4.28, "HISS": 4.07, "HSE06, relaxed": 3.17}, "calculated_static_permittivity_in_the_correction": 11.9, "charges": [{"charge": "+1", "starting_structures": "33", "it_is": "N bonded to an O", "bonds": ["O–N at 1.512 Å"], "its_anions": [{"atom": "O", "its_metals_(and_how_many_O_each_has)": "Ga at 1.83 Å (4 O), Ga at 2.05 Å (5 O)", "Bader_charge_e": -0.93}, {"atom": "N", "its_metals_(and_how_many_O_each_has)": "Ga at 1.87 Å (3 O), Ga at 2.07 Å (5 O), In at 2.18 Å (5 O)", "Bader_charge_e": -0.9}], "from_the_chosen_site_Å": 0.72, "film's_change": {"furthest_move": "O by 1.72 Å", "move_over_0.5_Å": "1 O and 1 Ga", "bonds_broken": "1 Ga–O", "bonds_made": "1 In–O and 1 Ga–O"}, "atoms_within_3.5_Å_xyz": "O -0.20 0.73 0.05; N 0.20 -0.73 -0.05; Ga 0.90 -0.84 1.68; Ga -2.03 0.73 0.08; In 1.23 -0.52 -1.97; Ga -1.18 -2.10 -0.76; Ga 1.11 2.28 0.35; O 2.14 1.20 -0.93; O -2.32 -0.50 -1.23; O 0.75 0.69 2.77; O -2.36 0.66 1.87; O -0.42 -1.75 -2.60; O -0.27 2.80 1.48; O 2.76 -0.51 1.55; O -2.03 -2.40 0.92; O -0.20 0.87 -3.18; O 2.41 -2.17 -1.05; Ga -1.70 -0.19 -3.02", "its_own_atoms'_wavenumbers_cm⁻¹": [823, 738, 656, 501, 342, 235], "highest_filled_Kohn–Sham_level,_where_it's_over_the_valence_edge_and_lies_at_the_defect,_from_the_conduction_edge_eV": {"HSE06, relaxed": -2.95}, "formation_energy_eV": {"r²SCAN": 6.0, "HSE06": 6.22, "DD-PBE0": 6.77, "HISS": 6.93, "HSE06, relaxed": 6.24}, "of_which_the_images'_correction_in_r²SCAN_eV": 0.14, "to_add_for_a_free_energy_eV": {"against": "1 bar of N₂ and 0.2 bar of O₂", "100 °C": -0.04}}, {"charge": "0", "starting_structures": "8, of which 1 shared their charge with a band, or had no bond to hold it", "its_anions": [{"atom": "N", "its_metals_(and_how_many_O_each_has)": "Ga at 1.85 Å (3 O), Ga at 2.06 Å (4 O), Ga at 2.09 Å (5 O), In at 2.51 Å (5 O)", "Bader_charge_e": -1.22, "spin": 0.69}], "atoms_with_at_least_0.1_of_the_hole's_spin": [{"atom": "N", "its_metals_(and_how_many_O_each_has)": "Ga at 1.85 Å (3 O), Ga at 2.06 Å (4 O), Ga at 2.09 Å (5 O), In at 2.51 Å (5 O)", "Bader_charge_e": -1.22, "spin": 0.69, "is_the_defect's_own_atom": true}], "from_the_chosen_site_Å": 0.11, "film's_change": {"furthest_move": "O by 0.16 Å"}, "atoms_within_3.5_Å_xyz": "N 0.00 0.00 0.00; Ga 1.02 -0.12 1.55; Ga -1.58 1.31 -0.20; Ga -1.04 -1.55 -0.94; In 1.32 0.10 -2.13; O -2.17 0.06 -1.45; O 1.95 1.59 -0.75; O -1.82 -1.79 0.77; O -2.02 1.32 1.65; O -0.63 2.62 -1.18; O -0.21 -1.22 -2.68; O 2.50 -1.46 -1.15; O 0.23 -1.19 2.90; Ga 0.88 3.02 -0.20; O 0.20 -3.13 -0.53; O 0.99 1.35 2.72; O 2.87 0.04 1.47", "formation_energy_eV": {"r²SCAN": 4.7, "HSE06": 4.79, "DD-PBE0": 4.81, "HISS": 4.91, "HSE06, relaxed": 4.79}}, {"charge": "−1", "starting_structures": "20", "it_is": "a nitride ion", "its_anions": [{"atom": "N", "its_metals_(and_how_many_O_each_has)": "Ga at 1.83 Å (3 O), Ga at 1.98 Å (5 O), Ga at 2.01 Å (4 O), In at 2.21 Å (5 O)", "Bader_charge_e": -1.61}], "from_the_chosen_site_Å": 0.1, "film's_change": {"furthest_move": "O by 0.21 Å"}, "atoms_within_3.5_Å_xyz": "N 0.00 0.00 0.00; Ga 0.92 -0.12 1.58; Ga -1.07 -1.49 -0.73; Ga -1.54 1.29 -0.05; In 1.23 0.19 -1.82; O -2.31 0.12 -1.31; O -0.30 -1.16 -2.55; O -1.95 -1.92 0.91; O -0.63 2.66 -0.99; O 2.12 1.87 -0.74; O -2.04 1.31 1.81; O 2.49 -1.49 -0.99; O 0.16 -3.12 -0.38; Ga 0.87 3.05 -0.01; O 2.81 0.07 1.56; O 0.16 -1.20 2.98; O 0.93 1.31 2.81; Ga -1.58 0.42 -3.03", "its_own_atoms'_wavenumbers_cm⁻¹": [765, 534, 504], "highest_filled_Kohn–Sham_level,_where_it's_over_the_valence_edge_and_lies_at_the_defect,_from_the_conduction_edge_eV": {"r²SCAN": -1.51, "HSE06": -2.47, "DD-PBE0": -3.56, "HISS": -3.31, "HSE06, relaxed": -2.48}, "formation_energy_eV": {"r²SCAN": 3.55, "HSE06": 3.29, "DD-PBE0": 2.85, "HISS": 3.12, "HSE06, relaxed": 3.26}, "of_which_the_images'_correction_in_r²SCAN_eV": 0.12, "to_add_for_a_free_energy_eV": {"against": "1 bar of N₂ and 0.2 bar of O₂", "100 °C": -0.04}}], "between_the_charges'_forms_in_r²SCAN_Å": {"+1 and 0": 0.7, "+1 and −1": 0.7, "0 and −1": 0.2}, "levels_from_the_conduction_edge_eV": {"(+1/−1)": {"r²SCAN": -1.22, "HSE06": -1.47, "DD-PBE0": -1.96, "HISS": -1.9, "HSE06, relaxed": -1.49}, "(+1/0)": {"r²SCAN": -1.3, "HSE06": -1.43, "DD-PBE0": -1.96, "HISS": -2.02, "HSE06, relaxed": -1.45}, "(0/−1)": {"r²SCAN": -1.14, "HSE06": -1.51, "DD-PBE0": -1.97, "HISS": -1.79, "HSE06, relaxed": -1.53}}, "those_levels_over_the_valence_edge_eV": {"(+1/−1)": {"r²SCAN": 0.76, "HSE06": 1.67, "DD-PBE0": 2.32, "HISS": 2.17, "HSE06, relaxed": 1.68}, "(+1/0)": {"r²SCAN": 0.68, "HSE06": 1.71, "DD-PBE0": 2.32, "HISS": 2.05, "HSE06, relaxed": 1.72}, "(0/−1)": {"r²SCAN": 0.83, "HSE06": 1.63, "DD-PBE0": 2.31, "HISS": 2.28, "HSE06, relaxed": 1.64}}, "correlation_energy_U,_the_second_electron's_level_less_the_first's_eV": {"r²SCAN": 0.16, "HSE06": -0.07, "DD-PBE0": -0.01, "HISS": 0.23, "HSE06, relaxed": -0.08}, "stablest_of_these_charges_at_the_conduction_edge,_before_any_hop": {"r²SCAN": "−1", "HSE06": "−1", "DD-PBE0": "−1", "HISS": "−1", "HSE06, relaxed": "−1"}, "those_methods_agree_on_it": true, "formation_energy_of_this_site's_bare_vacancy,_before_any_settling_elsewhere,_by_charge_eV": {"+2": {"r²SCAN": 4.39, "HSE06": 4.58, "DD-PBE0": 5.6, "HISS": 5.69, "HSE06, relaxed": 4.62}, "0": {"r²SCAN": 4.19, "HSE06": 3.96, "DD-PBE0": 4.05, "HISS": 4.37, "HSE06, relaxed": 3.96}}, "energy_of_filling_it_from_½N₂,_with_electrons_at_the_conduction_edge_eV": {"from charge 0 to −1": {"r²SCAN": -0.64, "HSE06": -0.68, "DD-PBE0": -1.2, "HISS": -1.25, "HSE06, relaxed": -0.7}, "from charge +2 to −1": {"r²SCAN": -0.83, "HSE06": -1.29, "DD-PBE0": -2.75, "HISS": -2.57, "HSE06, relaxed": -1.37}}, "note_on_the_runs": "A run of rough relaxations has up to four, with the time of all and the steps of the longest.", "run_times": ["rough r²SCAN relaxations of a search, in our DFT code, 27 runs (174 atoms): 73 to 1,325 s each on 4 vCPUs (AMD EPYC, Intel Xeon).", "relaxations with a learned potential, and not DFT, 2 runs (174 atoms): 6 s each on one shared H100.", "r²SCAN relaxation and single point, in our DFT code, 4 runs (174 atoms): 247 to 442 s each on 8 vCPUs (AMD EPYC, Intel Xeon).", "single points in HSE06, DD-PBE0, HISS, with the search for lower states, in our DFT code, 3 runs (174 atoms): 41 to 110 s each on one H100.", "HSE06 relaxation and single point, in our DFT code, 3 runs (174 atoms): 23 to 51 s each on one H100.", "r²SCAN force constants by finite differences, in our DFT code, 3 runs (174 atoms): 419 to 659 s each on 8 vCPUs (AMD EPYC, Intel Xeon).", "the molecule N₂ in each method, with its modes, in our DFT code (2 atoms): 301 s on 8 vCPUs (Intel Xeon).", "the molecule O₂ in each method, in our DFT code (2 atoms): 68 s on one H200.", "single points in HSE06, DD-PBE0, HISS, with the search for lower states, in our DFT code (174 atoms): 748 s on 16 vCPUs (AMD EPYC).", "HSE06 relaxation and single point, in our DFT code (174 atoms): 477 s on 16 vCPUs (AMD EPYC).", "single points in r²SCAN, HSE06, DD-PBE0, HISS, with the search for lower states, in our DFT code (174 atoms): 3,505 s on 32 vCPUs (Intel Xeon).", "single points in HSE06, with the search for lower states, in our DFT code (174 atoms): 40 s on one H100."]}